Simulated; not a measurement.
{"formula": "Mn2TiGe", "space_group": "Fm-3m", "property": "magnetocrystalline anisotropy and orbital moments", "method": {"name": "r²SCAN with spin–orbit coupling, by second variation with a local stand-in for r²SCAN's exchange–correlation kernel in the spins' response", "program": "dft", "known_error": "We haven't tested its orbital moments against measurements."}, "notes": ["Orbital moments are means over a site's atoms, within atomic spheres, in second variation, and positive where parallel to the atom's spin.", "The finest k-mesh has 729 points, with 44 empty bands and a smearing of 0.1 eV.", "The remaining notes are on the crystal's structure and ground state.", "r²SCAN can give a metal moments that are too large, or that the real one lacks, and can choose the wrong order.", "r²SCAN's large moments on Mn made several metals' volumes over 5% too large in our tests."], "structure": {"cell": {"a": 6.075}, "sites": [["Mn", "8c", 0.25, 0.25, 0.25], ["Ti", "4a", 0, 0, 0], ["Ge", "4b", 0.5, 0.5, 0.5]], "relaxed_in": "r²SCAN", "starting_structure": "a calculated one from the Alexandria database"}, "values": {"anisotropy_constant_MJ_per_m3": null, "spin_magnetisation_T": 1.01, "orbital_moments_μB": {"spins along a": {"Mn": 0.009, "Ti": -0.013}}}, "ground_state": {"method": "r²SCAN", "program": "dft", "energy_above_hull_meV_per_atom": 160, "magnetic_order": "ferrimagnetic"}, "notes_on_the_results": {"notes": ["Spin–orbit coupling is added to the collinear state by second variation. In r²SCAN the spin moments within atomic spheres are Mn 3.18, Ti −1.18, Ge −0.05 μB.", "The crystal and its order are cubic, so to second order in the coupling no direction is favoured. The fourth-order constant that is left isn't calculated. In a metal it is usually some hundredths of a MJ/m³, but can be much more where an atom has a large orbital moment."]}, "run_times": {"this_property": ["r²SCAN single point with force-theorem magnetic anisotropy (4 atoms, 9×9×9 k-mesh, spin-polarised): 18 s on 4 vCPUs (Intel Xeon)."]}}